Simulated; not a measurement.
{"formula": "RbKHgF6", "space_group": "P3m1", "property": "altermagnetism and spin splitting", "method": {"name": "r²SCAN", "program": "dft", "known_error": "Its classing of a given order agreed with a second analysis for all 137 antiferromagnets in our tests, so it is as sure as the calculated order and structure."}, "notes": ["These values belong to the calculated collinear order, which may well not be the real one, and another order would have others.", "The values leave out spin–orbit coupling.", "The remaining notes are on the crystal's structure and ground state.", "The gap of a halide in r²SCAN is typically 25 to 35% too narrow, by our tests.", "r²SCAN can choose the wrong magnetic order, or give one to a crystal that really has none."], "values": {"is_altermagnet": false, "largest_spin_moment_within_a_sphere_μB": 0.57}, "structure": {"cell": {"a": 6.025, "c": 4.679}, "sites": [["Rb", "1a", 0, 0, 0], ["K", "1b", "1/3", "2/3", 0.4429], ["Hg", "1c", "2/3", "1/3", 0.7233], ["F", "3d", 0.4952, 0.5048, 0.9502], ["F", "3d", 0.835, 0.165, 0.4871]], "relaxed_in": "r²SCAN", "starting_structure": "a calculated one from the Alexandria database"}, "ground_state": {"method": "r²SCAN", "program": "dft", "energy_above_hull_meV_per_atom": 3, "magnetic_order": "antiferromagnetic"}, "notes_on_the_results": {"notes": ["In the calculated order, spins are parallel out to 4.68 Å, and opposed in 2/3 of the Hg–Hg pairs at 6.03 Å and in 2/3 at 7.63 Å. The real crystal's pattern can be another.", "It isn't an altermagnet, since a translation takes one spin's atoms to the other's, which makes the two spins' bands the same at every k-point. None of the orders that were searched is one.", "The remaining notes are on the crystal's structure and ground state.", "The crystal's relaxation began in space group P3 with 9 atoms in the primitive cell, and ended within 0.03 Å of the higher symmetry of space group P3m1."]}}